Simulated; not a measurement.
{"formula": "Rb4Cd2PbGe", "space_group": "Amm2", "property": "refractive index and optical absorption", "method": {"name": "r²SCAN by independent particles, moved to HSE06's gap, without excitons, local fields, phonons or spin–orbit coupling", "program": "dft", "known_error": "In our tests on 54 crystals with direct gaps over 1.2 eV, it missed the refractive index measured below the gap by 3% on average, while Abbe numbers were about a quarter too high, and absorption near the edge was often only half the measured."}, "notes": ["If p, d or f levels of Pb form a band edge, spin–orbit coupling mixes them, which can brighten a weak or forbidden transition, though not one that parity forbids, and can shrink the spread between polarisations.", "The remaining notes are on the crystal's structure and ground state.", "Without spin–orbit coupling, the gap in r²SCAN of a compound of Pb, Bi or Po can be far wider than the real one, as it is in PbTe and Bi₂Te₃."], "caution": "Some of these results are doubtful; see the notes after them.", "structure": {"cell": {"a": 6.68, "b": 11.292, "c": 8.546}, "sites": [["Rb", "4d", 0, 0.1665, 0], ["Rb", "4e", 0.5, 0.1733, 0.2867], ["Cd", "4c", 0.2624, 0, 0.6619], ["Pb", "2a", 0, 0, 0.4002], ["Ge", "2b", 0.5, 0, 0.9043]], "relaxed_in": "r²SCAN", "starting_structure": "a calculated one from the Open Quantum Materials Database"}, "values": {"refractive_index_at_long_wavelengths": 3.3, "electronic_permittivity": 10.9, "refractive_index_at_589_nm": 4.0, "refractive_index_at_589_nm_by_polarisation": {"along a": 4.49, "along b": 2.43, "along c": 4.7}, "birefringence_at_long_wavelengths": 0.642, "birefringence_at_589_nm": 2.274, "abbe_number": null, "onset_of_direct_absorption_at_1_per_μm_eV": 0.83, "onset_above_band_gap_eV": 0.35, "onset_of_direct_absorption_at_10_per_μm_eV": 1.6, "direct_absorption_at_589_nm_per_μm": 49, "efficiency_of_an_ideal_solar_cell_0.5_μm_thick_by_direct_absorption_percent": 11.1}, "ground_state": {"method": "r²SCAN", "program": "dft", "energy_above_hull_meV_per_atom": 2, "magnetic_order": "none"}, "notes_on_the_results": {"notes": ["Every transition is moved up by 0.15 eV, which makes the least direct gap 0.63 eV, as in HSE06. The band gap in HSE06 is 0.47 eV, and without phonons nothing is absorbed between the two.", "The transition across r²SCAN's least direct gap, at Γ, is weak: its Kane energy 2|p|²/m is 0.22 eV, as a mean over polarisations (0.00 along a, 0.66 along b and 0.00 along c). The first transition at that point whose mean Kane energy is 1 eV or more lies 0.68 eV higher.", "Some polarisation reaches 1 per μm at 0.65 eV, and at 1.14 eV all of them do, a spread of 0.49 eV. By axis, it is first reached at 1.14 eV along a, 0.65 eV along b and 0.97 eV along c.", "Up to 8 eV, the mean ε₂, smoothed by 0.1 eV, has peaks of 21 at 2.3 eV and 5.1 at 4.8 eV.", "Light of 589 nm lies above the direct gap, so the index there is the real part of a complex one, which we haven't tested and which can change fast with the wavelength. The mean index doesn't rise from 656 nm to 486, where it is 4.25 and 2.17, so it has no Abbe number.", "Sunlight (AM1.5G) offers 66.8 mA/cm² above the band gap of 0.47 eV, of which a film 500 nm thick on a mirror, with no reflection at its front, absorbs 55.8 by direct transitions. With only the radiative loss of a perfect absorber with that gap, a film's efficiency would be 11.1%.", "Spin–orbit coupling, which is left out, narrows the least direct gap by 0.06 eV, and may move the onsets by as much.", "The onsets share the error of HSE06's gap. In our tests on 27 semiconductors to which it gave under 1 eV, HSE06 missed the measured gap by 0.2 eV on average."]}, "run_times": {"this_property": ["HSE06 single point with band energies (8 atoms, 60 k-points, bands at 5 k-points): 32 s on 16 vCPUs (Intel Xeon).", "r²SCAN single point with independent-particle optics (8 atoms, 96 k-points, 24-point k-mesh for the optics, 107 bands, k·p interpolation between the k-points): 1.7 min on 4 vCPUs (Intel Xeon).", "r²SCAN single point with independent-particle optics (8 atoms, 96 k-points, 1 k-point for the optics, 12 empty bands): 51 s on 4 vCPUs (Intel Xeon).", "Together these used 19 vCPU-minutes."]}}